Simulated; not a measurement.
{"property": "how strain changes a hop's barrier", "host": "3C-SiC", "formula": "SiC", "defect": "an interstitial Mo", "symbol": "Mo_i", "method": "Plane-wave PAW DFT, in a supercell of 256 sites with one k-point away from Γ, Gaussian smearing of 0.01 eV and no symmetry, at 0 K and without vibrations, dispersion or spin–orbit coupling. The starts are the lowest form and the highest saddle of the lowest path for long-range travel that a search with elastic bands had found in r²SCAN, without strain and with an older build. r²SCAN relaxed the atoms to 0.005 eV/Å without strain, and to 0.01 at each strain of the series. The saddle, to twice those forces, came from a minimum-mode search that tested its curvature and order once but not its ends, and was mostly followed by relaxations across that mode and our own Newton steps along it. HSE06 and PBEsol each moved the atoms again, without strain. Each method has its own lattice and elastic constants, and its cutoff's middle is 450 eV in r²SCAN, 390 eV in HSE06 and 390 eV in PBEsol. Each relaxed cell was searched for lower electronic states. A strained one starts from the unstrained structure and magnetic order, so another form may come lower under strain. Dipoles come from the stress less the perfect supercell's, averaged over the defect's own symmetry.", "known_error": "This kind missed its check against measurements. The main methods missed five measured migration volumes, all small, by 93% of their mean size on average. Only one was in a host with a gap, germanium, where r²SCAN has the right sign but over twice the size. No saddle's anisotropy was checked. A migration volume can depend on the supercell's size, mostly in oxides and Ge. In r²SCAN a larger supercell changed 13 of 77 migration volumes by over 10% and 0.5 Å³, with a median of 19% among those. Ten of them were among the 32 in oxides, and two among the five in Ge.", "definitions": "Strain and stress are positive in tension. The conventional cell's a lies along x and its b in the plane of x and y, and tensors are listed as xx, yy, zz, yz, xz and xy. The elastic dipole is minus the formation energy's slope in the strain, with the atoms' chemical potentials fixed. The relaxation volume is that energy's slope in the pressure, where 1 Å³ is 6.24 meV/GPa. It's the crystal's change of volume at a fixed number of sites. An atom's listed neighbours are only its nearest, and may leave out bonds that are over about a tenth longer. The barrier is the saddle's energy over the lowest form's, which needn't lie beside it, and leaves out the defect's formation. The migration dipole is the saddle's less the mean over the lowest form's orientations, and a positive migration volume means that pressure raises the barrier. Under biaxial strain the crystal is a film on the named plane with a free face, and under uniaxial stress a bar along the named direction with free sides, both by linear elasticity. Slopes are for the printed orientation under each equivalent plane or direction. The series takes at each sign the one that lowers the energy most, as if the defect could turn, and does so for the form and the saddle separately, so it gives the easiest copy of this hop, which needn't be enough for long-range travel. The barrier's slopes hold only while a strain splits the lowest form's orientations by less than kT.", "notes": ["This charge needn't be the stable one at a given Fermi level."], "host_crystal": {"space_group": "F-43m", "a_b_c_Å": {"r²SCAN": [4.357, 4.357, 4.357], "HSE06": [4.349, 4.349, 4.349], "PBEsol": [4.356, 4.356, 4.356]}, "volume_per_atom_Å3": {"r²SCAN": 10.34, "HSE06": 10.28, "PBEsol": 10.33}, "bulk_modulus_GPa": {"r²SCAN": 226, "HSE06": 232, "PBEsol": 221}, "elastic_constants_in_r²SCAN_GPa": {"C11": 413, "C12": 133, "C44": 260}, "band_gap_eV": {"r²SCAN": 1.72, "HSE06": 2.22, "PBEsol": 1.24}, "gap_under_pressure_meV_per_GPa": {"r²SCAN": -2.8, "HSE06": -2.6, "PBEsol": -4.0}}, "lowest_form": {"charge": 0, "net_spin_μB": 0, "structure_in_r²SCAN": {"point_group_within_0.04_Å": "-43m", "in_words": "One Mo lies between the sites, with 4 Si at 2.14 Å and 6 C at 2.27 Å.", "nearest_atoms_Å": ["Mo 0.00 0.00 0.00", "Si -1.24 -1.24 1.24", "Si 1.24 1.24 1.24", "Si 1.24 -1.24 -1.24", "Si -1.24 1.24 -1.24", "C 0.00 0.00 2.27", "C 0.00 0.00 -2.27", "C 0.00 -2.27 0.00", "C 2.27 0.00 0.00", "C -2.27 0.00 0.00", "C 0.00 2.27 0.00"]}, "Bader_charges_and_volumes_in_r²SCAN": "Mo -0.42 e and 13.4 Å³; the perfect host's C -2.89 e and 16.4 Å³; the perfect host's Si +2.89 e and 4.2 Å³", "elastic_dipole_eV": {"r²SCAN": [27.0, 27.0, 27.0, 0.0, 0.0, 0.0], "HSE06": [26.5, 26.5, 26.5, 0.0, 0.0, 0.0], "PBEsol": [24.7, 24.7, 24.7, 0.0, 0.0, 0.0]}, "relaxation_volume_Å3": {"r²SCAN": 19.1, "HSE06": 18.3, "PBEsol": 17.9}}, "saddle": {"charge": 0, "net_spin_μB": 0, "structure_in_r²SCAN": {"point_group_within_0.04_Å": "m", "in_words": "One Mo lies between the sites, with 2 C at 2.02 Å, 1 Si at 2.10 Å, 1 C at 2.20 Å and 3 Si at 2.46 to 2.53 Å. One Si lies between the sites, with 1 C at 1.76 Å, 1 C at 1.94 Å, 1 Mo at 2.10 Å and 2 Si at 2.44 Å. A site of Si, which in the perfect crystal has 4 neighbours at a mean 1.89 Å, is empty, with 3 C at 2.19 to 2.22 Å and 1 C at 2.39 Å from its middle. The host's other largest moves are C by 0.51 Å, C by 0.33 Å, C by 0.30 Å and C by 0.30 Å.", "nearest_atoms_Å": ["Si 0.24 -1.08 -0.24", "Mo -0.37 0.83 0.37", "C 1.48 -1.19 -1.48", "C -1.13 -1.08 1.13", "C -1.14 1.53 -1.36", "C 1.36 1.53 1.14", "Si 0.18 -2.04 -2.48", "Si 2.48 -2.04 -0.18", "Si -2.07 0.27 2.07", "Si 0.16 2.54 2.17", "Si -2.17 2.54 -0.16"]}, "Bader_charges_and_volumes_in_r²SCAN": "Mo +0.26 e and 14.9 Å³; Si +2.14 e and 6.8 Å³", "elastic_dipole_eV": {"r²SCAN": [27.5, 29.5, 27.5, 6.7, -1.5, -6.7], "HSE06": [27.5, 29.3, 27.5, 7.2, -2.1, -7.2], "PBEsol": [25.4, 25.8, 25.4, 5.5, -1.9, -5.5]}, "relaxation_volume_Å3": {"r²SCAN": 19.9, "HSE06": 19.4, "PBEsol": 18.4}}, "hop": {"largest_moves_between_its_ends": "Si by (-0.1, -1.8, 0.1) Å and Mo by (0.8, -0.8, -0.8) Å", "barrier_eV": {"r²SCAN": 2.39, "HSE06": 2.74, "PBEsol": 2.15}, "migration_dipole_eV": {"r²SCAN": [0.5, 2.5, 0.5, 6.7, -1.5, -6.7], "HSE06": [1.0, 2.9, 1.0, 7.2, -2.1, -7.2], "PBEsol": [0.6, 1.0, 0.6, 5.5, -1.9, -5.5]}, "migration_volume_Å3": {"r²SCAN": 0.8, "HSE06": 1.1, "PBEsol": 0.5}, "slopes_of_the_barrier": {"meV_per_%_of_biaxial_strain": {"(0 0 1), (1 0 0)": {"r²SCAN": -26, "HSE06": -32, "PBEsol": -12}, "(0 1 0)": {"r²SCAN": 7, "HSE06": 0, "PBEsol": -5}}, "meV_per_%_of_strain_under_uniaxial_stress": {"[1 1 0], [0 1 -1]": {"r²SCAN": 49, "HSE06": 51, "PBEsol": 45}, "[1 -1 0], [0 1 1]": {"r²SCAN": -77, "HSE06": -85, "PBEsol": -58}, "[1 0 -1]": {"r²SCAN": -11, "HSE06": -20, "PBEsol": -21}, "[1 0 1]": {"r²SCAN": 18, "HSE06": 20, "PBEsol": 15}}}, "classical_rates_with_an_assumed_prefactor_of_1e13_per_s": {"at_400_°C": {"log10_of_hops_per_s": {"r²SCAN": -4.9, "HSE06": -7.5, "PBEsol": -3.1}, "factor_at_1_GPa_of_pressure": {"r²SCAN": 0.92, "HSE06": 0.89, "PBEsol": 0.94}, "range_of_the_methods_in_decades": 4.4}, "at_1000_°C": {"log10_of_hops_per_s": {"r²SCAN": 3.5, "HSE06": 2.2, "PBEsol": 4.5}, "factor_at_1_GPa_of_pressure": {"r²SCAN": 0.96, "HSE06": 0.94, "PBEsol": 0.97}, "range_of_the_methods_in_decades": 2.3}}}, "agreement_of_the_methods": "Each of the defect's volumes and slopes has 3 methods. Of the 8 that aren't close to zero, they agree on every sign, and their range is a median 27% of the largest size.", "series_in_r²SCAN": {"hydrostatic_pressure": {"volume_change_%": [-1.5, 0.0, 1.5], "pressure_GPa": [3.5, 0.0, -3.29], "lowest_form": {"change_in_formation_energy_meV": [413, 0, -398], "mean_distance_from_Mo_to_its_4_nearest_Si_Å": [2.132, 2.14, 2.147]}, "saddle": {"change_in_formation_energy_meV": [428, 0, -416], "mean_distance_from_Mo_to_its_3_nearest_C_Å": [2.073, 2.078, 2.084]}, "barrier_eV": [2.404, 2.389, 2.37]}, "biaxial_strain_on_(0 0 1)_unless_another_is_named": {"strain_%": [-2.0, -1.0, 0.0, 1.0, 2.0], "stress_GPa": [-9.86, -4.76, 0.0, 4.44, 8.59], "volume_change_per_unit_strain": 1.35, "lowest_form": {"change_in_formation_energy_meV": [773, 376, 0, -356, -692], "mean_distance_from_Mo_to_its_4_nearest_Si_Å": [2.126, 2.133, 2.14, 2.147, 2.154]}, "saddle": {"plane": ["(0 1 0)", "(0 1 0)", null, "(0 0 1)", "(0 0 1)"], "change_in_formation_energy_meV": [713, 357, 0, -394, -782], "mean_distance_from_Mo_to_its_3_nearest_C_Å": [2.058, 2.067, 2.078, 2.08, 2.081]}, "barrier_eV": [2.328, 2.37, 2.389, 2.35, 2.299]}, "uniaxial_stress_along_[1 1 0]_unless_another_is_named": {"strain_%": [-1.0, 0.0, 1.0], "stress_GPa": [-5.02, 0.0, 4.75], "volume_change_per_unit_strain": 0.72, "lowest_form": {"change_in_formation_energy_meV": [188, 0, -199], "mean_distance_from_Mo_to_its_4_nearest_Si_Å": [2.137, 2.14, 2.144]}, "saddle": {"direction": ["[1 1 0]", null, "[1 -1 0]"], "change_in_formation_energy_meV": [139, 0, -278], "mean_distance_from_Mo_to_its_3_nearest_C_Å": [2.075, 2.078, 2.076]}, "barrier_eV": [2.339, 2.389, 2.309]}}, "run_times": ["r²SCAN relaxation and search for lower states of the perfect supercell, in the DFT code (256 atoms): 128 s on 8 vCPUs (AMD EPYC).", "r²SCAN relaxation and search for lower states, in the DFT code (257 atoms): 313 s on 8 vCPUs (AMD EPYC).", "r²SCAN relaxations and searches for lower states under strain of the perfect supercell, in the DFT code, 5 runs (256 atoms): 185 to 572 s each on 8 vCPUs (AMD EPYC).", "r²SCAN relaxations and searches for lower states under strain, in the DFT code (257 atoms): 5,282 s on 8 vCPUs (Intel Xeon).", "r²SCAN saddle search and search for lower states, in the DFT code (257 atoms): 3,364 s on 8 vCPUs (Intel Xeon).", "r²SCAN saddle searches and searches for lower states under strain, in the DFT code (257 atoms): 2,548 s on 8 vCPUs (Intel Xeon).", "HSE06 relaxation and search for lower states of the perfect supercell, in the DFT code (256 atoms): 32 s on one H200.", "HSE06 relaxation and search for lower states, in the DFT code (257 atoms): 37 s on one H100.", "HSE06 saddle search and search for lower states, in the DFT code (257 atoms): 38 s on one H100.", "PBEsol relaxation and search for lower states of the perfect supercell, in the DFT code (256 atoms): 73 s on 8 vCPUs (AMD EPYC).", "PBEsol relaxation and search for lower states, in the DFT code (257 atoms): 150 s on 8 vCPUs (AMD EPYC).", "PBEsol saddle search and search for lower states, in the DFT code (257 atoms): 192 s on 8 vCPUs (AMD EPYC)."]}